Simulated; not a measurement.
{"material": "amorphous Ca₀.₅Si₀.₅O₀.₉₁N₀.₃₉ on GaN", "family": "amorphous insulators on GaN and silicon carbide", "design": {"channel": "GaN", "host": "Si", "guest": "Ca", "share": 0.5, "nitrogen": 0.3}, "what": "one cell of amorphous Ca₀.₅Si₀.₅O₀.₉₁N₀.₃₉", "formula": "Ca26N20O48Si26", "method": "Quenched from the melt with the learned potential PET-MAD, which also gave the vibrations, and relaxed with its cell in r²SCAN (our DFT code). The gap with vibrations is from one snapshot, so its difference from the gap at rest is noisy. A gap is at Γ. It passes over one filled level for every 20 anions, and up to as many empty ones that are spread over fewer than ten atoms. The optical permittivity is from r²SCAN in VASP.", "check_against_measurements": {"summary": "Barriers for holes were compared with 18 photoemission values from three groups, mostly of simple oxides on GaN. A change of insulator within one group's values was 0.63 eV off, against 1.03 eV for predicting no change, but among the metal oxides alone it was hardly better than predicting no change. Barriers for electrons failed the same check (1.6 eV off, no better than no change), and oxynitrides, the interface's own dipole and the other properties are unchecked.", "properties": {"barrier for holes": {"bar": "missed, with an error in a change of 0.63 eV, where 0.5 was allowed and predicting no change gives 1.03", "least_change_taken_as_resolved": "0.65 eV"}}, "failed": {"barrier for electrons": "an error in a change of 1.63 eV, against a bar of 0.50 and 1.60 for predicting no change"}}, "known_limit": "Against 12 measured cases on GaN and SiC, ten of this method's conduction edges were within about 0.8 eV, as often high as low. MgO's was about 3 eV too low, and that of an oxide of Al and Ti 1.5 eV too high. So a change in the barrier for electrons between insulators was no better than predicting none.", "caveats": ["By our own rule, a cell is partly crystallised if its cations' strongest Bragg peak is over half a perfect crystal's. Glassy ones have 0.15 to 0.4 of it, and some lie between.", "The hybrid's gaps of these glasses can miss those of real films by about 2 eV either way. Silica's is 9.9 eV against a measured 8.9 (Afanas'ev and Stesmans, 2000), and MgO's barriers on GaN are 2.3 eV for holes and 0.1 for electrons, against a measured 1.2 and 2.8 (Supardan and colleagues, 2019)."], "quench_ps": 13.8, "partly_crystallised": false, "density_g_cm3": 2.662, "optical_permittivity_zz": 2.931, "gap_ev": {"r2scan": 3.249, "hse06": 4.095, "dielectric_dependent_pbe0": 5.561, "dielectric_dependent_pbe0_with_vibrations": 5.239}, "cations": {"Ca": {"anions_around": 5.769, "median_bond_angstrom": 2.427}, "Si": {"anions_around": 3.962, "median_bond_angstrom": 1.667}}, "largest_force_left_ev_angstrom": 0.045, "structure_from_learned_potential": {"lattice_angstrom": [[12.097, 0.0, 0.0], [0.0, 12.097, 0.0], [0.0, 0.0, 12.097]], "sites_fractional": [["O", 0.3139, 0.7599, 0.2247], ["N", 0.8968, 0.3396, 0.84], ["Si", 0.7767, 0.3221, 0.9174], ["N", 0.744, 0.2644, 0.5543], ["O", 0.1882, 0.8759, 0.4752], ["Ca", 0.1845, 0.8625, 0.057], ["Ca", 0.5465, 0.2893, 0.8416], ["O", 0.8625, 0.545, 0.4197], ["O", 0.1979, 0.3211, 0.2232], ["Si", 0.9601, 0.0935, 0.3101], ["O", 0.2154, 0.0047, 0.163], ["O", 0.0933, 0.8393, 0.9023], ["Ca", 0.7057, 0.6698, 0.589], ["O", 0.7302, 0.4745, 0.2558], ["Ca", 0.221, 0.2296, 0.7096], ["O", 0.0176, 0.1922, 0.7326], ["Ca", 0.1094, 0.1541, 0.1248], ["O", 0.0506, 0.4921, 0.7304], ["O", 0.949, 0.9637, 0.3247], ["Ca", 0.5406, 0.0999, 0.3453], ["Ca", 0.2428, 0.0196, 0.3503], ["Si", 0.2552, 0.8138, 0.5735], ["Ca", 0.8242, 0.0922, 0.0261], ["Ca", 0.7439, 0.8119, 0.9841], ["Ca", 0.6726, 0.4938, 0.0714], ["N", 0.4806, 0.0016, 0.5236], ["N", 0.1409, 0.3307, 0.8673], ["N", 0.6277, 0.5717, 0.4332], ["Ca", 0.4237, 0.5747, 0.8864], ["O", 0.0886, 0.1308, 0.3274], ["Si", 0.6673, 0.7483, 0.1969], ["O", 0.3517, 0.1657, 0.5941], ["O", 0.0742, 0.5293, 0.946], ["Si", 0.3125, 0.9689, 0.7916], ["O", 0.5689, 0.8064, 0.6742], ["Ca", 0.1687, 0.5234, 0.5811], ["Si", 0.4578, 0.8821, 0.4585], ["N", 0.3378, 0.9157, 0.9176], ["N", 0.425, 0.9188, 0.3278], ["O", 0.1469, 0.6762, 0.148], ["Ca", 0.0435, 0.021, 0.8215], ["Ca", 0.7977, 0.8865, 0.3794], ["Si", 0.7583, 0.1869, 0.4349], ["Si", 0.7473, 0.5674, 0.3507], ["O", 0.9949, 0.4313, 0.2789], ["Si", 0.265, 0.2983, 0.9384], ["O", 0.7844, 0.5272, 0.6937], ["O", 0.3175, 0.5444, 0.1679], ["O", 0.0819, 0.5988, 0.4009], ["O", 0.9052, 0.9312, 0.9604], ["Si", 0.5991, 0.6965, 0.3753], ["O", 0.6963, 0.6736, 0.0914], ["Si", 0.388, 0.4437, 0.1064], ["Ca", 0.3688, 0.0561, 0.071], ["Si", 0.9899, 0.5026, 0.3934], ["O", 0.7352, 0.7675, 0.7942], ["N", 0.3251, 0.7085, 0.0033], ["O", 0.9066, 0.7119, 0.943], ["O", 0.2575, 0.1946, 0.0193], ["N", 0.8049, 0.8271, 0.5746], ["Si", 0.3208, 0.2922, 0.2624], ["Ca", 0.1385, 0.7546, 0.3367], ["O", 0.2711, 0.876, 0.6972], ["Si", 0.3678, 0.2666, 0.4988], ["O", 0.8921, 0.1802, 0.3978], ["O", 0.7141, 0.059, 0.4383], ["O", 0.0222, 0.4193, 0.4961], ["N", 0.7145, 0.1988, 0.8868], ["O", 0.2492, 0.534, 0.8041], ["O", 0.3593, 0.2876, 0.8451], ["Si", 0.5913, 0.958, 0.115], ["O", 0.5405, 0.0729, 0.1606], ["N", 0.3295, 0.21, 0.3711], ["N", 0.5234, 0.7566, 0.8981], ["Ca", 0.5739, 0.3951, 0.3479], ["Ca", 0.6113, 0.0337, 0.8304], ["O", 0.4896, 0.4815, 0.0312], ["O", 0.7682, 0.9806, 0.7375], ["Ca", 0.1144, 0.486, 0.1283], ["O", 0.6494, 0.9791, 0.9951], ["O", 0.5907, 0.6004, 0.7562], ["N", 0.4271, 0.3537, 0.2059], ["O", 0.2174, 0.062, 0.7897], ["Si", 0.4377, 0.8217, 0.2296], ["Ca", 0.9024, 0.395, 0.6352], ["Ca", 0.8069, 0.1647, 0.7207], ["O", 0.5786, 0.8062, 0.4537], ["Si", 0.0106, 0.2595, 0.8544], ["Ca", 0.1196, 0.2939, 0.3972], ["Ca", 0.6558, 0.95, 0.5804], ["Ca", 0.2061, 0.7236, 0.8088], ["N", 0.4683, 0.8736, 0.0985], ["O", 0.2022, 0.699, 0.6155], ["N", 0.7371, 0.7053, 0.3148], ["Si", 0.5959, 0.7417, 0.7837], ["Ca", 0.8391, 0.3168, 0.2294], ["O", 0.3775, 0.7921, 0.5199], ["N", 0.5034, 0.3, 0.4986], ["Si", 0.9602, 0.8235, 0.9015], ["N", 0.6944, 0.4395, 0.8845], ["N", 0.6873, 0.8858, 0.187], ["O", 0.4284, 0.0244, 0.7456], ["Si", 0.1322, 0.4747, 0.8387], ["O", 0.2878, 0.4077, 0.0188], ["Ca", 0.9016, 0.5462, 0.8608], ["Si", 0.6059, 0.2793, 0.595], ["O", 0.9231, 0.1421, 0.1879], ["O", 0.9397, 0.8451, 0.7658], ["Si", 0.6727, 0.4872, 0.7566], ["Si", 0.2803, 0.6679, 0.1281], ["O", 0.0043, 0.1618, 0.9486], ["O", 0.6921, 0.2453, 0.3319], ["Si", 0.4207, 0.8137, 0.9737], ["Si", 0.4606, 0.0885, 0.6281], ["Si", 0.8165, 0.8543, 0.7069], ["O", 0.7975, 0.3395, 0.052], ["O", 0.2629, 0.3471, 0.5364], ["O", 0.6052, 0.3893, 0.6863], ["N", 0.571, 0.1641, 0.6738], ["N", 0.5325, 0.7172, 0.2528]]}, "structure_after_r2scan": {"lattice_angstrom": [[11.989, -0.024, -0.157], [-0.024, 12.051, -0.18], [-0.157, -0.18, 12.182]], "sites_fractional": [["O", 0.3118, 0.7674, 0.2187], ["N", 0.8943, 0.3373, 0.8376], ["Si", 0.7775, 0.3237, 0.9178], ["N", 0.7465, 0.265, 0.5546], ["O", 0.1857, 0.8755, 0.474], ["Ca", 0.1842, 0.8637, 0.0572], ["Ca", 0.5457, 0.2906, 0.8376], ["O", 0.86, 0.5424, 0.4223], ["O", 0.1934, 0.3202, 0.2217], ["Si", 0.9607, 0.0893, 0.3086], ["O", 0.2195, 0.0095, 0.1618], ["O", 0.0983, 0.8365, 0.8983], ["Ca", 0.6972, 0.6683, 0.592], ["O", 0.7273, 0.4713, 0.256], ["Ca", 0.2176, 0.2267, 0.7078], ["O", 0.0152, 0.1877, 0.7313], ["Ca", 0.1083, 0.1543, 0.1232], ["O", 0.0498, 0.4902, 0.7326], ["O", 0.9505, 0.9589, 0.3246], ["Ca", 0.5396, 0.0989, 0.3485], ["Ca", 0.2447, 0.0191, 0.3488], ["Si", 0.2558, 0.8126, 0.5694], ["Ca", 0.8268, 0.0929, 0.0222], ["Ca", 0.7491, 0.8105, 0.9888], ["Ca", 0.6751, 0.4935, 0.0729], ["N", 0.4765, 0.0012, 0.5255], ["N", 0.1413, 0.3284, 0.865], ["N", 0.6248, 0.5731, 0.4291], ["Ca", 0.4267, 0.5725, 0.893], ["O", 0.0901, 0.128, 0.3254], ["Si", 0.6686, 0.7489, 0.1974], ["O", 0.3515, 0.1691, 0.5926], ["O", 0.0758, 0.5252, 0.9484], ["Si", 0.3147, 0.9714, 0.7899], ["O", 0.5631, 0.8068, 0.6776], ["Ca", 0.1716, 0.521, 0.5872], ["Si", 0.4556, 0.8817, 0.4562], ["N", 0.3415, 0.9178, 0.9139], ["N", 0.4279, 0.9218, 0.3267], ["O", 0.1434, 0.6774, 0.1437], ["Ca", 0.0421, 0.0189, 0.8175], ["Ca", 0.7997, 0.8852, 0.3859], ["Si", 0.7613, 0.1852, 0.436], ["Si", 0.7453, 0.5668, 0.3512], ["O", 0.9912, 0.4264, 0.2809], ["Si", 0.2646, 0.295, 0.9385], ["O", 0.7836, 0.5274, 0.6961], ["O", 0.3159, 0.5486, 0.1672], ["O", 0.0776, 0.6022, 0.3951], ["O", 0.913, 0.9308, 0.9645], ["Si", 0.598, 0.6975, 0.3719], ["O", 0.7003, 0.6735, 0.0923], ["Si", 0.387, 0.4448, 0.11], ["Ca", 0.3718, 0.0582, 0.0709], ["Si", 0.9884, 0.5027, 0.3937], ["O", 0.7329, 0.7701, 0.7962], ["N", 0.3238, 0.7107, 0.0021], ["O", 0.9096, 0.712, 0.9427], ["O", 0.2563, 0.1925, 0.0179], ["N", 0.7994, 0.8248, 0.5783], ["Si", 0.3181, 0.2926, 0.2623], ["Ca", 0.1244, 0.7594, 0.3323], ["O", 0.2774, 0.8777, 0.6922], ["Si", 0.3679, 0.2671, 0.4974], ["O", 0.8949, 0.1766, 0.3983], ["O", 0.7151, 0.0572, 0.4417], ["O", 0.0244, 0.4233, 0.4961], ["N", 0.7114, 0.1998, 0.8897], ["O", 0.2506, 0.5329, 0.8061], ["O", 0.3593, 0.2837, 0.8473], ["Si", 0.5957, 0.96, 0.1175], ["O", 0.5459, 0.0765, 0.1638], ["N", 0.3276, 0.2105, 0.3688], ["N", 0.5226, 0.7547, 0.8995], ["Ca", 0.5739, 0.3914, 0.3484], ["Ca", 0.611, 0.0339, 0.8357], ["O", 0.49, 0.4813, 0.0386], ["O", 0.7682, 0.9815, 0.7431], ["Ca", 0.1109, 0.4864, 0.1301], ["O", 0.6539, 0.979, 0.9991], ["O", 0.5889, 0.6, 0.7558], ["N", 0.4241, 0.3561, 0.2097], ["O", 0.2161, 0.0615, 0.7871], ["Si", 0.4384, 0.8252, 0.2259], ["Ca", 0.9021, 0.3967, 0.6317], ["Ca", 0.8034, 0.1674, 0.7232], ["O", 0.5779, 0.807, 0.4533], ["Si", 0.01, 0.2583, 0.8519], ["Ca", 0.1176, 0.2946, 0.3951], ["Ca", 0.6544, 0.9521, 0.5834], ["Ca", 0.2157, 0.7267, 0.8045], ["N", 0.47, 0.8772, 0.0984], ["O", 0.2056, 0.6984, 0.6134], ["N", 0.7371, 0.7044, 0.3158], ["Si", 0.5928, 0.7422, 0.7852], ["Ca", 0.8366, 0.3128, 0.2289], ["O", 0.3759, 0.7894, 0.5115], ["N", 0.5055, 0.2968, 0.4964], ["Si", 0.9641, 0.8224, 0.9014], ["N", 0.6941, 0.4412, 0.8847], ["N", 0.6905, 0.8862, 0.1899], ["O", 0.429, 0.033, 0.7473], ["Si", 0.1338, 0.4731, 0.8405], ["O", 0.287, 0.4058, 0.0205], ["Ca", 0.9034, 0.5435, 0.8623], ["Si", 0.6082, 0.278, 0.5937], ["O", 0.9208, 0.1364, 0.1879], ["O", 0.938, 0.8438, 0.7682], ["Si", 0.6727, 0.4881, 0.7579], ["Si", 0.2776, 0.6704, 0.1244], ["O", 0.0034, 0.1629, 0.9457], ["O", 0.6933, 0.2411, 0.3333], ["Si", 0.4208, 0.8153, 0.9734], ["Si", 0.4598, 0.0911, 0.6291], ["Si", 0.813, 0.8538, 0.7106], ["O", 0.8046, 0.3442, 0.0508], ["O", 0.2644, 0.3496, 0.5341], ["O", 0.6049, 0.3886, 0.6854], ["N", 0.5755, 0.1645, 0.6721], ["N", 0.5326, 0.7195, 0.2486]]}, "run_times": ["r²SCAN and HSE06 on the channel's crystal in our DFT code (4 atoms): 11 s on 16 vCPUs (Intel Xeon).", "melt, quench and vibrations of the glass with PET-MAD, 6 runs (120 atoms): 1,123 to 2,894 s each on 4 vCPUs (AMD EPYC, Intel Xeon).", "r²SCAN relaxation of the glass in our DFT code, 6 runs (120 atoms): 176 to 477 s each on 16 vCPUs (Intel Xeon).", "levels of the glass in our DFT code, once with HSE06 and twice with dielectric-dependent PBE0, 6 runs (120 atoms): 323 to 515 s each on 16 vCPUs (Intel Xeon).", "melt and quench of the insulator on the channel with PET-MAD, 10 runs (300 atoms): 971 to 1,404 s each on 16 vCPUs (AMD EPYC, Intel Xeon).", "r²SCAN relaxation of the stack in our DFT code, 10 runs (390 atoms): 422 to 1,479 s each on 16 vCPUs (Intel Xeon)."]}